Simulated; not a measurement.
{"formula": "SiS2", "space_group": "I-42d", "property": "piezoelectric response", "method": {"name": "r²SCAN, from the Berry phases and stresses of strained cells, the Born charges and the vibrations at Γ, at 0 K", "program": "dft", "known_error": "In our tests of r²SCAN on three crystals like wurtzite, d₃₃ was 2 to 20% from the measured one, and a soft crystal's coefficients, or those whose electrons' and atoms' parts largely cancel, can be much further off."}, "notes": ["The coefficients are the independent ones of one domain, in Voigt's notation, with x along a and y in the plane of a and b. e is for a held strain, and d for a free crystal.", "The remaining notes are on the crystal's structure and ground state.", "The measured crystal that matches it was made under high pressure, and may be only metastable at normal pressure.", "A real form can lie above another if it is made at high pressure or temperature. DFT can also misrank two forms, as r²SCAN puts rutile above anatase, and hcp Co above bcc.", "The gap in r²SCAN is typically 20 to 30% too narrow, by our tests."], "caution": "Some of these results are doubtful; see the notes after them.", "structure": {"cell": {"a": 5.553, "c": 8.698}, "sites": [["Si", "4a", 0, 0, 0], ["S", "8d", 0.2177, 0.25, 0.125]], "relaxed_in": "r²SCAN", "starting_structure": "a measured one from the Crystallography Open Database"}, "values": {"largest_longitudinal_e_C_per_m2": 0.07, "largest_longitudinal_d_pC_per_N": 1.8, "largest_shear_d_pC_per_N": 9.0, "size_of_hydrostatic_d_pC_per_N": 0.0, "largest_longitudinal_g_mV_m_per_N": 29.3, "largest_thickness_coupling_k2_percent": 0.1, "largest_shear_thickness_coupling_k2_percent": 0.5, "largest_clamped_film_e31f_C_per_m2": 0.16, "largest_harvesting_figure_GPa": 0.4, "e_C_per_m2": {"e14": 0.01, "e36": 0.16}, "d_pC_per_N": {"d14": 0.3, "d36": 9.0}, "elastic_constants_GPa": {"C11": 59.0, "C12": -2.4, "C13": 29.2, "C33": 55.0, "C44": 36.3, "C66": 17.4}}, "ground_state": {"method": "r²SCAN", "program": "dft", "energy_above_hull_meV_per_atom": 22, "magnetic_order": "none"}, "notes_on_the_results": {"notes": ["The longitudinal e is largest in size along (x, y, z) = (0.58, 0.58, 0.58), at +0.07 C/m². Of that, −0.43 comes from the electrons with the atoms held, and +0.50 from the atoms' shifts, to which the vibration at 461 cm⁻¹ (58% S and 42% Si, by kinetic energy) gives +0.34.", "A plate's most nearly longitudinal thickness vibration has a coupling k² of up to 0.1%, with the plate's normal along (x, y, z) = (0.56, 0.56, 0.60). Along it, the static permittivity with the cell held is 7.1, and the stiffness against stretching is 73 GPa. A shear thickness vibration's k² is up to 0.5%, with the normal along (x, y, z) = (0.49, 0.49, 0.72).", "In a film that its substrate holds in the plane, the transverse coefficient e₃₁,f, which is the charge on its faces for a stretch in the plane, is up to 0.16 C/m² in size, with the film's normal along (x, y, z) = (0.17, 0.17, 0.97). The harvesting figure e₃₁,f²/ε is up to 0.4 GPa, with the normal along (x, y, z) = (0.19, 0.19, 0.96), where the film's relative permittivity is 7.7.", "In size, the largest longitudinal d is 1.8 pC/N, along (x, y, z) = (0.58, 0.58, 0.58). The largest voltage coefficient g of a plate with electrodes on its faces, which is d over the free crystal's permittivity, both along its normal, is 29.3 mV m/N, along (x, y, z) = (0.59, 0.59, 0.56). The largest shear coefficient of any cut is 9.0 pC/N in size, with the field along c, and the shear in the plane normal to the field. The crystal isn't polar, so an equal pressure on all sides gives no polarisation.", "The electrons' and the atoms' parts largely cancel, so e and the figures that follow from it are rough.", "The remaining notes are on the crystal's structure and ground state.", "The crystal lies 22 meV per atom above another structure of this formula, one built by analogy with a form of GeS₂, in space group P2_1/c, whose strongest bonds, judged by their lengths, form layers."]}, "run_times": {"this_property": ["r²SCAN DFPT Γ-point phonons, permittivity and Born charges with their ground state (6 atoms, 75 k-points, 144-point k-mesh for the field's response in a reduced basis): 2.2 min on 4 vCPUs (AMD EPYC).", "r²SCAN single point with Berry-phase polarisation, 5 runs (6 atoms, 5×5×5 k-mesh): 4 to 6 s each on 4 vCPUs (AMD EPYC), summing to 25 s.", "Together these used 10 vCPU-minutes."]}}